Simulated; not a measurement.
{"formula": "ZrCu2Zn", "space_group": "Fm-3m", "property": "dilute substitutional solute", "of": {"solute": "Co"}, "method": {"name": "r²SCAN supercell, relaxed in a fixed cell and corrected for its strain", "program": "dft", "known_error": "In pure non-magnetic metals, plain r²SCAN missed 22 measured heats of solution by 0.13 eV on average and up to 0.5, 32 changes of volume by 0.6 Å³ and up to 3.8, with transition metals' the worst, and 18 bindings with a vacancy by 0.07 eV and up to 0.2, and all three heats at saturation were 0.3 to 0.7 eV too high; no compound was checked."}, "notes": ["One atom of Co took the place of one of Cu or Zn or Zr in a supercell of 64 atoms that repeats every 10.7 Å, and the atoms were relaxed in the fixed cell. Each of three unlike sites was calculated."], "values": {"replaces": "Cu", "heat_of_solution_from_its_element_eV": 0.03, "chemical_potential_of_the_replaced_atom_for_that_heat_from_its_element_eV": -0.11, "heat_of_solution_at_saturation_eV": 0.24, "change_of_volume_Å3_per_solute_atom": -0.3, "solute_moment_μB": 1.7}, "structure": {"cell": {"a": 6.16}, "sites": [["Zr", "4a", 0, 0, 0], ["Cu", "8c", 0.25, 0.25, 0.25], ["Zn", "4b", 0.5, 0.5, 0.5]], "relaxed_in": "r²SCAN", "starting_structure": "a measured one from the Crystallography Open Database"}, "ground_state": {"method": "r²SCAN", "program": "dft", "energy_above_hull_meV_per_atom": 0, "magnetic_order": "none"}, "notes_on_the_results": {"notes": ["Its heat of solution on Cu is 0.03 eV, counted from ferromagnetic fcc Co (space group Fm-3m, lower in r²SCAN than its usual form). That is for the growth of the host that favours the solute most, with a chemical potential, counted from the element at 0 K, of −0.11 eV for Cu, in equilibrium with solid Zr₁₄Cu₅₁ from the Materials Project and solid Zr₃Cu₂Zn₄ from our own calculations. The heat would be 0.66 eV on Zn and 1.26 eV on Zr, in the growth that favours each. So those differences needn't be site preferences. The Co prefers the site of Cu to that of Zn by 0.63 eV where the host is grown poorest in Cu or Zn, and the site of Cu to that of Zn by 0.68 eV where it is poorest in Zr. At saturation the heat on Cu is 0.24 eV, with chemical potentials, counted from the elements at 0 K, of −0.15 eV for Co and −0.06 eV for Cu, in equilibrium with solid ZrZn₂ from the Materials Project, solid Zr₆Cu₇Zn₁₆ from the Materials Project and solid Zr₂Co₃Cu₄ (structure by analogy). That heat depends on how stable solid Zr₂Co₃Cu₄ really is, for which only a predicted structure was used. The higher the heat at saturation, the less dissolves. r²SCAN puts the magnetic metal Co too low in energy beside many of its compounds, so a heat that is counted from it may be some tenths of an eV too high, above all where the solute loses its moment.", "With the Co on Cu, relaxing moves the nearest atoms: 4 Zr by under 0.01 Å; 4 Zn by 0.02 Å inwards; 6 Cu by 0.02 Å inwards. The Co stays on the site, and as nearest neighbours has 4 Zn at 2.65 Å, 4 Zr at 2.67 Å and 6 Cu at 3.06 Å. By the cell's stress and the host's bulk modulus, each atom of Co would shrink the crystal by 0.3 Å³, or 2% of a mean atom's volume. The Co has a moment of 1.66 μB. A real solute's may fluctuate or be screened, which this calculation can't show, and its size and heat depend on it. The cell has a net moment of 1.72 μB, along the solute's.", "On Zn the Co would change the volume by −1.4 Å³, has a moment of 2.10 μB, and has 8 Cu at 2.70 Å and 6 Zr at 3.02 Å. On Zr it would change the volume by −8.1 Å³, has a moment of 1.87 μB, and has 8 Cu at 2.40 Å and 6 Zn at 3.19 Å.", "No site between the atoms was calculated. Each cell was relaxed again after the Co had been pushed 0.3 Å off its place, so that no symmetry could hold it. That gained no more than 0.02 eV. A lower form may still have been missed. Zero-point motion and the entropy of vibrations are left out."]}, "run_times": {"this_property": ["Choice of a supercell: 3 s on 16 vCPUs (AMD EPYC).", "r²SCAN single point, 3 runs (4 atoms, 3,456 k-points): 8 to 9 s each on 4 vCPUs (AMD EPYC), summing to 25 s.", "r²SCAN single point, 6 runs (64 atoms, spin-polarised): from 29 s (3×3×3 k-mesh) to 3.7 min (6×6×6 k-mesh) on 16 vCPUs (AMD EPYC), summing to 10 min.", "r²SCAN relaxation in a fixed cell, 12 runs (64 atoms, 3×3×3 k-mesh): from 19 s (4 steps) to 6.3 min (spin-polarised, 5 steps) on 16 vCPUs (AMD EPYC), summing to 22 min.", "Together these used 8.8 vCPU-hours.", "Its runs, timed or not, include those on the perfect crystal, but not any shared ones behind its elements' energies and its competing phases."]}}